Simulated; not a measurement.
{"formula": "K2NaAlAs2", "space_group": "Ibam", "property": "phonon spectrum", "method": {"name": "harmonic phonons by finite displacements in r²SCAN+rVV10", "program": "The DFT code for the forces and phonopy 4.13 for the interpolation, with our own scripts for the force constants and sums", "known_error": "In our tests of r²SCAN on insulators without moments, the highest optical frequency at Γ, without any longitudinal shift, was typically 1.3% from the measured one (91 crystals) and the entropy at 298 K 1.2% (62), with nine in ten within about 6 and 4%, but one soft polar mode was 30% too low."}, "notes": ["The force constants are from frozen waves at 5 distinct wavevectors, on a superlattice that is at least 12 Å across.", "The LO–TO splitting is from Born charges and ε∞ found by perturbation theory with r²SCAN.", "The sums over the modes are given whether or not the crystal survives to each temperature, and leave out anharmonicity and thermal expansion.", "An instability between the calculated wavevectors could be missed, as could a weak one to a uniform strain.", "The Debye temperature is that of a Debye spectrum with the same mean frequency, and can lie far from the usual one, which rests on the sound waves.", "The dispersion's lines are in the reciprocal axes of the conventional cell, and run from Γ up to the wave that doubles the primitive cell. A point with * is interpolated, which is least sure for the lowest branches, and can make a real mode imaginary. At ζ = 0 the longitudinal modes have their shift for that direction.", "Wavevectors q are in the reciprocal axes of the conventional cell. After ≡ comes the shortest equivalent one.", "The remaining notes are on the crystal's structure and ground state.", "The gap in r²SCAN+rVV10 is typically 20 to 30% too narrow, by our tests."], "structure": {"cell": {"a": 6.689, "b": 14.841, "c": 6.433}, "sites": [["K", "8j", 0.2356, 0.1752, 0], ["Na", "4a", 0, 0, 0.25], ["Al", "4b", 0.5, 0, 0.25], ["As", "8j", 0.2022, 0.4051, 0]], "relaxed_in": "r²SCAN+rVV10", "starting_structure": "a calculated one from the Materials Project"}, "values": {"has_imaginary_modes": false, "highest_frequency_cm-1": 342, "optical_frequencies_at_gamma_cm-1": [81, 83, 88, 89, 98, 99, 101, 102, 107, 113, 119, 126, 130, 131, 133, 136, 139, 140, 153, 155, 171, 172, 182, 186, 195, 214, 232, 258, 264, 266, 324, 328, 335], "frequencies_at_zone_boundary_cm-1": {"q = (0, 0, 1) ≡ (0, 1, 0)": [33, 33, 70, 76, 79, 79, 80, 102, 103, 106, 114, 115, 115, 120, 122, 122, 122, 129, 130, 136, 148, 155, 157, 170, 173, 186, 186, 194, 214, 232, 258, 264, 266, 329, 335, 338], "q = (1/2, 1/2, 0)": [48, 60, 62, 75, 81, 85, 87, 89, 94, 104, 105, 109, 110, 116, 116, 134, 134, 138, 138, 140, 147, 154, 156, 162, 168, 177, 192, 209, 232, 232, 256, 257, 265, 320, 330, 342], "q = (0, 1/2, 1/2)": [58, 58, 76, 76, 84, 84, 91, 91, 99, 99, 108, 108, 112, 112, 121, 121, 129, 129, 140, 140, 144, 144, 172, 172, 179, 179, 204, 204, 204, 204, 266, 266, 317, 317, 327, 327], "q = (1/2, 0, 1/2)": [72, 72, 73, 73, 83, 83, 91, 91, 93, 93, 103, 103, 106, 106, 114, 114, 129, 129, 142, 142, 152, 152, 172, 172, 190, 190, 199, 199, 212, 212, 263, 263, 310, 310, 329, 329]}, "dispersion_cm-1": {"(ζ, 0, 0)": {"ζ = 0": [0, 0, 0, 81, 88, 88, 89, 98, 99, 101, 103, 107, 119, 119, 126, 130, 131, 133, 136, 140, 142, 153, 155, 171, 172, 182, 186, 195, 232, 237, 258, 264, 266, 328, 332, 335], "ζ = 1/2*": [47, 62, 67, 70, 83, 84, 84, 86, 97, 102, 106, 106, 113, 116, 124, 126, 130, 139, 140, 144, 147, 154, 156, 162, 168, 178, 192, 209, 232, 232, 256, 257, 265, 321, 329, 341], "ζ = 1": [33, 33, 70, 76, 79, 79, 80, 102, 103, 106, 114, 115, 115, 120, 122, 122, 122, 129, 130, 136, 148, 155, 157, 170, 173, 186, 186, 194, 214, 232, 258, 264, 266, 329, 335, 338]}, "(0, ζ, 0)": {"ζ = 0": [0, 0, 0, 81, 83, 88, 89, 98, 99, 101, 107, 109, 113, 120, 126, 130, 131, 133, 139, 140, 153, 155, 162, 171, 172, 182, 186, 195, 214, 232, 258, 264, 266, 324, 335, 335], "ζ = 1/2*": [21, 22, 43, 81, 83, 83, 87, 91, 100, 110, 112, 114, 116, 120, 121, 128, 128, 130, 135, 138, 150, 155, 159, 170, 173, 184, 186, 195, 214, 232, 258, 262, 268, 327, 335, 337], "ζ = 1": [33, 33, 70, 76, 79, 79, 80, 102, 103, 106, 114, 115, 115, 120, 122, 122, 122, 129, 130, 136, 148, 155, 157, 170, 173, 186, 186, 194, 214, 232, 258, 264, 266, 329, 335, 338]}, "(0, 0, ζ)": {"ζ = 0": [0, 0, 0, 81, 83, 88, 89, 98, 101, 103, 107, 110, 113, 119, 126, 130, 131, 133, 136, 139, 140, 153, 157, 171, 172, 182, 186, 195, 214, 232, 258, 266, 318, 324, 328, 335], "ζ = 1/2*": [55, 60, 75, 77, 85, 87, 91, 91, 98, 101, 104, 105, 110, 113, 122, 125, 130, 132, 134, 141, 143, 144, 171, 173, 179, 179, 203, 204, 204, 204, 266, 266, 316, 322, 325, 326], "ζ = 1": [33, 33, 70, 76, 79, 79, 80, 102, 103, 106, 114, 115, 115, 120, 122, 122, 122, 129, 130, 136, 148, 155, 157, 170, 173, 186, 186, 194, 214, 232, 258, 264, 266, 329, 335, 338]}}, "density_of_states": {"bin_width_cm-1": 20, "percent_of_modes": [0, 1, 3, 7, 14, 15, 12, 9, 8, 6, 5, 3, 2, 5, 1, 1, 8, 0]}, "mean_frequency_cm-1": 157, "mean_frequency_by_element_cm-1": {"K": 107, "Na": 182, "Al": 270, "As": 136}, "debye_temperature_of_the_mean_frequency_K": 300, "widest_gap_cm-1": 19, "branch_groups": [{"branches": 30, "range_cm-1": [0, 237], "kinetic_energy_percent": {"K": 40, "As": 38, "Na": 19}}, {"branches": 6, "range_cm-1": [256, 342], "kinetic_energy_percent": {"Al": 84, "As": 12}}], "zero_point_energy_meV_per_atom": 29.1, "vibrational_free_energy_meV_per_atom": {"50 K": 28, "100 K": 24, "200 K": 3, "298 K": -29, "600 K": -170, "1000 K": -417}, "vibrational_entropy_J_per_K_mol_atoms": {"50 K": 4.1, "100 K": 12.9, "200 K": 26.6, "298 K": 35.7, "600 K": 52.7, "1000 K": 65.3}, "isochoric_heat_capacity_J_per_K_mol_atoms": {"50 K": 8.5, "100 K": 16.7, "200 K": 22.1, "298 K": 23.6, "600 K": 24.6, "1000 K": 24.8}, "isochoric_specific_heat_at_298_K_J_per_g_K": 0.508, "mean_on_site_force_constant_N_per_m": {"K": 29, "Na": 48, "Al": 125, "As": 97}, "rms_displacement_along_one_axis_at_298_K_Å": {"K": 0.149, "Na": 0.131, "Al": 0.103, "As": 0.107}, "rms_displacement_along_one_axis_at_0_K_Å": {"K": 0.066, "Na": 0.068, "Al": 0.054, "As": 0.046}, "rms_displacement_by_axis_at_298_K_Å": {"K": {"a": 0.156, "b": 0.14, "c": 0.151}, "Na": {"a": 0.119, "b": 0.15, "c": 0.122}, "Al": {"a": 0.103, "b": 0.107, "c": 0.098}, "As": {"a": 0.108, "b": 0.114, "c": 0.099}}}, "ground_state": {"method": "r²SCAN+rVV10", "program": "dft", "energy_above_hull_meV_per_atom": 0, "magnetic_order": "none"}, "notes_on_the_results": {"notes": ["The optical frequencies at Γ are without the shift of the longitudinal modes, which takes none above the highest.", "The zone's boundary is listed only where a wave doubles the cell. The softest mode there has 64% of its kinetic energy on As, 15% on K and 12% on Al, and moves the atoms mostly along c."]}, "run_times": {"this_property": ["r²SCAN+rVV10 single point (12 atoms, 128 k-points): 17 s on 4 vCPUs (AMD EPYC).", "r²SCAN+rVV10 single point, 47 runs: from 13 s (12 atoms, 128 k-points) to 96 s (24 atoms, 64 k-points) on 16 vCPUs, summing to 25 min.", "r²SCAN DFPT permittivity and Born charges with their ground state (12 atoms, 48 k-points, 216-point k-mesh for the density and further k-points of its own for the field's response): 3.1 min on 4 vCPUs (Intel Xeon Platinum 8259CL).", "phonopy, phonon spectrum and thermal properties from given force constants (12 atoms): 5 s on 4 vCPUs (AMD EPYC).", "phonopy, phonon density of states from given force constants (12 atoms): 3 s on 4 vCPUs (AMD EPYC).", "phonopy, phonon dispersion from given force constants (12 atoms): 2 s on 4 vCPUs (AMD EPYC).", "Together these used 6.9 vCPU-hours."]}}